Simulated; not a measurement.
{"step": "Al(N(CH3)2)2* + TiF4* → Al(N(CH3)2)2F* + TiF3*", "face": "Al₃Ti(110)", "about": "Part of a network of reactions for the thermal atomic layer deposition of Al3Ti on itself. The slab was cut from the crystal at rev-vdW-DF2's lattice (a = 3.833, c = 8.610 Å), and is 8.1 Å thick, with its lowest 57% of atoms held and Al outermost. In rev-vdW-DF2 it had the lowest surface energy of 23 endings of 9 low-index faces that aren't polar, each in its smallest cell, at chemical potentials midway between those of the film's equilibria with its two neighbouring solids. In rev-vdW-DF2's tests of this slab with Cl, CO and an adatom, a finer k-mesh than the energies' moved an energy of adsorption by up to 0.03 eV (1.9%), a wider cell (where the site was the same) by 0.007 eV (0.5%), and more held layers by 0.07 eV (4.5%), where the percentages are of those energies' mean size.", "method": "Plane-wave PAW DFT in our DFT code. rev-vdW-DF2 made the structures and vibrations, from starts that learned potentials proposed, and r²SCAN+rVV10, optB88-vdW and RPBE are single points on those structures. optB88-vdW is close kin to rev-vdW-DF2, so their agreement shows little, and RPBE has no dispersion, so it binds large fragments too weakly. A star marks what is adsorbed. Each fragment is alone in its cell on a clean face, where a film that grows is crowded and rough. Energies are electronic, with no zero-point energy unless they say so. The slab is Al88Ti24, with its lowest 64 atoms held, in a cell of 1.87 nm² by 25 Å, with a dipole correction. Its k-mesh is 2×2 shifted for structures and 2×2 shifted for energies, which are extrapolated from a Gaussian smearing of 0.2 eV. Each energy had a search for lower electronic states. rev-vdW-DF2's also tested for a magnet, and the other methods have spin only where it found one. Wavenumbers are with the slab held still, so by the reduced mass the stretch of a bond to one of its atoms is too low, by up to about half where that atom is much the lighter. Reactants and products are each at their lowest found, and apart, from runs that aren't among those timed here. For a metal complex that any cycle doses, a whole silane, H2, O2, O3 and N2O, that is only among the forms in which it lands from the gas. Atoms count as bonded within 1.22 times the sum of their covalent radii plus 0.1 Å, and hollows of different stacking aren't told apart.", "search": "The learned potential PET-MAD began 18 scans and 40 guesses with the bonds half made, and refined the lowest, which it also tried at 24 other places. Another learned potential climbed from 32 copies of the lowest tops. DFT tried 2 of the lowest paths, and a lower one may exist. Moves between sites and conformers are taken to be faster than the step. One calculator jumped between all these structures, which is the likely cause of any warning on its trajectory's energy.", "known_errors": ["Against 15 barriers of small molecules on Ru, Rh, Ir and NiAl, derived from measurements (three are those of functionals that match molecular beams, one of them RPBE), the mean absolute error was 0.41 eV (46% of the mean size) in rev-vdW-DF2, 0.50 (55%) in r²SCAN+rVV10, 0.35 (39%) in optB88-vdW and 0.16 (18%) in RPBE. On average rev-vdW-DF2 put the 7 from the gas 0.56 eV (77%) too low, the 5 splittings on the surface 0.29 eV (31%) too low and the 3 recombinations 0.28 eV (22%) too high. In rev-vdW-DF2, 29 differences between them of over 0.2 eV (0.87 on average) were 58% off, and 86% had the right sign. So rev-vdW-DF2 missed our pass mark (0.2 eV and 25%, with differences under 50% off and 85% right in sign). RPBE met it. Trends between faces are barely tested. No measured case had a halogen, a precursor or a large ligand, or was on Mo or a silicide.", "In all 26 whole reactions that were checked against tabulated enthalpies (of metal halides, carbonyls and RuO₄), all four methods put the way from the gaseous precursor to the film too far uphill, by a mean 1.6 to 1.9 eV a molecule (47% to 57% of the mean size). Their spread doesn't show this error, and how it's shared among the steps is unknown.", "A random 162 steps were searched again on PET-MAD alone, about three times as hard and from another seed. In rev-vdW-DF2 its top was over 0.1 eV lower (about 14% of a typical barrier) in 24, and that much higher in 11. Only 10 of the lower ones were converged saddles that lead to the products, and those were at most 0.5 eV lower.", "As a test of the program alone, VASP made r²SCAN+rVV10 single points on the same structures for 1099 steps of smaller fragments without spin. Its barriers differed from our DFT code's by a mean 0.004 eV (0.6% of their mean size), and by at most 0.03."], "outcome": "The top is a saddle that was converged on DFT's forces, with a negative curvature along its mode. DFT relaxations from its two sides gave the structures before and after it. Those could stop at 0.05 eV/Å, so either may be a shelf and no true minimum.", "top_above_the_reactants_eV": {"rev-vdW-DF2": 0.55, "r²SCAN+rVV10": 0.59, "optB88-vdW": 0.52, "RPBE": 0.66, "range": "0.14 eV, 24% of their mean size (0.07 eV without RPBE)"}, "reaction_energy_eV": {"rev-vdW-DF2": 0.38, "r²SCAN+rVV10": 0.26, "optB88-vdW": 0.35, "RPBE": 0.39, "range": "0.13 eV, 38% of their mean size (0.12 eV without RPBE)", "signs": "agree"}, "rates": {"about": "By transition-state theory, at kT/h over the highest in free energy of the top and the two sides, with no tunnelling, diffusion or count of equivalent paths. Where two fragments meet, a constant is per site, and is to be multiplied by both coverages. The adsorbate's atoms vibrate harmonically on a rigid slab, with imaginary modes and those under 50 cm⁻¹ raised to that, which understates the entropy of what is loosely bound.", "°C": [200, 300, 400], "forward": {"rev-vdW-DF2_zero_point_change_to_the_top_eV": -0.01, "rev-vdW-DF2_prefactor_over_the_top_at_300_°C_per_s": "5.4e+12", "log10_rate_constant_per_s": {"rev-vdW-DF2": [7.0, 8.0, 8.7], "r²SCAN+rVV10": [6.5, 7.6, 8.4], "optB88-vdW": [7.3, 8.3, 9.0], "RPBE": [5.8, 7.1, 7.9], "range": [1.5, 1.2, 1.1], "range_without_RPBE": [0.8, 0.7, 0.6]}}, "backward": {"rev-vdW-DF2_zero_point_change_to_the_top_eV": -0.02, "rev-vdW-DF2_prefactor_over_the_top_at_300_°C_per_s": "6.4e+12", "log10_rate_constant_per_s": {"rev-vdW-DF2": [11.1, 11.5, 11.7], "r²SCAN+rVV10": [9.5, 10.1, 10.5], "optB88-vdW": [11.2, 11.5, 11.7], "RPBE": [10.1, 10.6, 11.0], "range": [1.7, 1.4, 1.2], "range_without_RPBE": [1.7, 1.4, 1.2]}}}, "in_rev-vdW-DF2": {"apart": {"Al(N(CH3)2)2*": "Al to 4 Al and 1 Ti; N to 1 Al (×2)", "TiF4*": "Ti to 4 Al and 1 Ti; F to 1 Al (×4)", "Al(N(CH3)2)2F*": "Al to 4 Al and 1 Ti; N to 1 Al (×2); F to 1 Al", "TiF3*": "Ti to 4 Al and 1 Ti; F to 1 Al (×3)"}, "along_the_path": {"before": {"eV_against_the_top_on_the_structures_mesh": -0.38, "parting_Ti20–F23_Å": 2.01, "forming_Al1–F23_Å": 3.35, "bonded": "Al to 4 Al and 1 Ti; N to 1 Al (×2); Ti to 4 Al and 1 Ti; F to 1 Al (×4)"}, "top": {"eV_against_the_top_on_the_structures_mesh": 0.0, "parting_Ti20–F23_Å": 2.6, "forming_Al1–F23_Å": 2.2, "bonded": "Al to 4 Al and 1 Ti; N to 1 Al (×2); Ti to 4 Al and 1 Ti; F to 1 Al (×4)"}, "after": {"eV_against_the_top_on_the_structures_mesh": -0.1, "parting_Ti20–F23_Å": 3.24, "forming_Al1–F23_Å": 1.86, "bonded": "Al to 4 Al and 1 Ti; N to 1 Al (×2); Ti to 4 Al and 1 Ti; F to 1 Al (×4)"}}, "at_the_top": {"bonds_to_the_slab_Å": {"Al1–Ti(s)": [2.65], "Al1–Al(s)": [2.67, 2.73, 2.84, 3.14], "N6–Al(s)": [2.11], "N15–Al(s)": [2.14], "Ti20–Ti(s)": [2.6], "Ti20–Al(s)": [2.85, 2.87, 2.89, 2.91], "F21–Al(s)": [1.89], "F22–Al(s)": [1.94], "F23–Al(s)": [1.88], "F24–Al(s)": [1.89]}, "own_bonds_Å": {"Al1–N6": 1.96, "C2–N6": 1.48, "N6–C7": 1.48, "Al1–N15": 1.94, "C11–N15": 1.48, "N15–C16": 1.48, "Ti20–F21": 1.98, "Ti20–F22": 1.97, "Al1–F23": 2.2, "Ti20–F24": 1.98}, "bader_charge_e": -2.76, "bader_charges_e": {"Al1": 1.26, "C2": 0.3, "N6": -1.48, "C7": 0.28, "C11": 0.29, "N15": -1.49, "C16": 0.29, "Ti20": 1.21, "F21": -0.85, "F22": -0.85, "F23": -0.94, "F24": -0.85}, "work_function_eV": {"clean": 4.31, "with_it": 3.74}, "d_band_centre_of_the_bonded_atoms_when_clean_eV": 1.23, "largest_move_of_a_slab_atom_Å": 0.27, "wavenumbers_cm-1": "173i 84 88 104 113 121 126 133 139 153 165 171 185 193 198 201 212 240 249 252 254 264 273 289 294 314 346 365 374 400 416 427 433 483 502 545 880 890 1015 1018 1074 1075 1090 1091 1132 1135 1202 1204 1383 1384 1409 1411 1413 1418 1433 1436 1439 1441 1452 1456 2884 2890 2897 2905 2936 2948 2953 2955 2960 2969 3006 3053", "structure_Å": "Al1 0.00 0.00 1.31; C2 -2.28 -0.99 3.09; H3 -2.12 -2.01 2.72; H4 -1.78 -0.88 4.07; H5 -3.36 -0.85 3.24; N6 -1.78 0.01 2.12; C7 -2.19 1.35 2.60; H8 -1.85 2.14 1.92; H9 -1.77 1.54 3.61; H10 -3.29 1.42 2.68; C11 2.44 -0.60 2.82; H12 2.50 -1.47 2.15; H13 1.96 -0.92 3.76; H14 3.46 -0.27 3.04; N15 1.67 0.49 2.17; C16 1.61 1.65 3.09; H17 2.63 2.03 3.30; H18 1.03 2.47 2.64; H19 1.15 1.37 4.05; Ti20 -0.43 -4.71 1.34; F21 -0.36 -6.64 1.81; F22 -2.34 -4.84 1.83; F23 -0.09 -2.16 1.72; F24 1.45 -4.33 1.81; Ti(s) 0.02 0.30 -1.32; Al(s) 2.40 1.06 0.24; Al(s) -2.43 -0.40 0.15; Al(s) 0.29 2.80 -0.08; Al(s) -0.23 -2.22 -0.15; Ti(s) -0.49 -4.71 -1.27; Al(s) 1.99 -3.95 0.04; Al(s) -2.93 -5.46 0.09; Al(s) -0.72 -7.28 0.08"}}, "notes": ["Whatever has over nine atoms other than H is in a wider cell than the rest. Each energy is taken against its own cell's clean slab."], "doubts": ["Some of these results are doubtful; see the notes after them."], "notes_on_the_results": {"doubts": ["TiF3* has a moment in r²SCAN+rVV10 that differs from rev-vdW-DF2's by over 2 μB, so that energy may include the slab's own magnetism."]}, "run_times": ["a search for a fragment's poses with the learned potential PET-MAD (131 atoms): 1,146 s on 16 vCPUs (Intel Xeon).", "a search for a step's saddles with the learned potential PET-MAD (136 atoms): 2,133 s on 16 vCPUs (AMD EPYC).", "rev-vdW-DF2 search for a saddle and its ends in our DFT code, with the learned potential PET-MAD choosing the steps (136 atoms): 2,644 s on 16 vCPUs (Intel Xeon).", "rev-vdW-DF2 relaxation of a slab in our DFT code (112 atoms): 39 s on 16 vCPUs (AMD EPYC).", "rev-vdW-DF2 single point on a slab in our DFT code, with a search for lower electronic states, 3 runs (112 to 136 atoms): 31 to 257 s each on 16 vCPUs (AMD EPYC).", "r²SCAN+rVV10 single point on a slab in our DFT code, with a search for lower electronic states, 2 runs (112 to 136 atoms): 267 to 326 s each on 16 vCPUs (Intel Xeon).", "optB88-vdW single point on a slab in our DFT code, with a search for lower electronic states, 2 runs (112 to 136 atoms): 34 to 118 s each on 16 vCPUs (AMD EPYC, Intel Xeon).", "RPBE single point on a slab in our DFT code, with a search for lower electronic states, 2 runs (112 to 136 atoms): 22 to 55 s each on 16 vCPUs (AMD EPYC, Intel Xeon).", "searches for saddles and their ends with a learned potential, and not DFT (136 atoms): 38 s on one shared H100.", "rev-vdW-DF2 force constants of an adsorbate by finite differences in our DFT code, 4 runs (136 atoms): 723 to 854 s each on 16 vCPUs (AMD EPYC, Intel Xeon)."]}